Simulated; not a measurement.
{"formula": "ZnAl2Te3Se", "space_group": "P1", "property": "Seebeck coefficient against doping and temperature", "of": {"carriers": "holes"}, "method": {"name": "Boltzmann equation at a constant relaxation time, on r²SCAN's bands with spin–orbit coupling and without rVV10", "program": "The DFT code and BoltzTraP2 26.3.1", "known_error": "In our only tests with gaps over 1 eV in r²SCAN, on three oxides and TiCoSb, whose gaps reach 2.2 eV, it fell short of all 14 measured coefficients, typically by a third."}, "notes": ["BoltzTraP2 interpolated the bands from 582 k-points that symmetry leaves distinct, and misses further points near the edges by about 2 meV.", "Each mass is that of one parabolic band with as many holes and the same conductivity or Seebeck coefficient.", "The values without an axis are for grains of all orientations side by side. In so low a symmetry the axes are the conductivity's principal ones, which are found anew at each doping and temperature.", "While one sign of carrier conducts, the coefficient depends on how the relaxation time changes with energy, and not on its length. The second set of values has scattering in proportion to the density of states, which in doped crystals missed measurements by more, nearly always falling short, and sometimes had the wrong sign.", "Doping only moves the Fermi level in the static crystal's bands, which is crude at 10²¹ per cm³. Phonon drag and polarons are left out, and whether the crystal can be so doped or so heated isn't calculated.", "The remaining notes are on the crystal's structure and ground state.", "The gap in r²SCAN+rVV10 is typically 20 to 30% too narrow, by our tests.", "With spin–orbit coupling a gap in r²SCAN+rVV10 is usually too narrow, so it needn't be nearer the real one than the gap without."], "caution": "Some of these results are doubtful; see the notes after them.", "structure": {"cell": {"a": 5.896, "b": 5.9, "c": 7.099, "alpha": 114.45, "beta": 113.51, "gamma": 90.85}, "sites": [["Zn", "1a", 0, 0, 0], ["Al", "1a", 0.247, 0.719, 0.4838], ["Al", "1a", 0.4812, 0.4803, 0.0031], ["Te", "1a", 0.0933, 0.5858, 0.7297], ["Te", "1a", 0.6203, 0.1213, 0.7288], ["Te", "1a", 0.8624, 0.8787, 0.2656], ["Se", "1a", 0.3747, 0.3641, 0.2517]], "relaxed_in": "r²SCAN+rVV10", "starting_structure": "a calculated one from the Open Quantum Materials Database"}, "values": {"net_doping_per_cm3": [1e+18, 1e+19, 1e+20, 1e+21], "seebeck_coefficient_microvolt_per_K": {"300 K": [449, 261, 126, 65], "600 K": [606, 411, 237, 111], "900 K": [692, 495, 305, 142]}, "seebeck_coefficient_with_scattering_by_density_of_states_microvolt_per_K": {"300 K": [356, 170, 40, 18], "600 K": [481, 286, 116, 35], "900 K": [565, 368, 183, 58]}, "seebeck_coefficient_by_axis_microvolt_per_K": {"best conducting": {"300 K": [443, 255, 118, 66], "600 K": [595, 400, 228, 109], "900 K": [683, 486, 297, 136]}, "second": {"300 K": [451, 263, 131, 63], "600 K": [611, 416, 241, 112], "900 K": [697, 500, 310, 146]}, "third": {"300 K": [482, 295, 159, 66], "600 K": [646, 450, 268, 116], "900 K": [718, 520, 326, 149]}}, "conductivity_over_relaxation_time_1e18_per_ohm_m_s": {"300 K": [0.048, 0.46, 3.6, 28], "600 K": [0.035, 0.35, 3.2, 26], "900 K": [0.029, 0.29, 2.8, 23]}, "conductivity_over_relaxation_time_by_axis_1e18_per_ohm_m_s": {"best conducting": {"300 K": [0.084, 0.79, 6.0, 42], "600 K": [0.057, 0.56, 5.0, 39], "900 K": [0.044, 0.44, 4.2, 34]}, "second": {"300 K": [0.05, 0.48, 3.9, 31], "600 K": [0.038, 0.38, 3.5, 29], "900 K": [0.032, 0.32, 3.1, 26]}, "third": {"300 K": [0.011, 0.11, 1.1, 12], "600 K": [0.011, 0.11, 1.1, 11], "900 K": [0.01, 0.1, 1.0, 9.5]}}, "undoped_seebeck_coefficient_microvolt_per_K": {"900 K": -596}, "undoped_seebeck_coefficient_with_scattering_by_density_of_states_microvolt_per_K": {"900 K": -974}, "undoped_seebeck_coefficient_by_axis_microvolt_per_K": {"best conducting": {"900 K": -573}, "second": {"900 K": -491}, "third": {"900 K": -829}}, "undoped_conductivity_over_relaxation_time_1e18_per_ohm_m_s": {"900 K": 4.2e-05}, "undoped_conductivity_over_relaxation_time_by_axis_1e18_per_ohm_m_s": {"best conducting": {"900 K": 6.3e-05}, "second": {"900 K": 4e-05}, "third": {"900 K": 2.4e-05}}, "undoped_carriers_of_each_sign_per_cm3": {"900 K": 360000000000000.0}, "fermi_level_below_the_valence_band_top_eV": {"300 K": [-0.07, 0.0, 0.09, 0.25], "600 K": [-0.21, -0.09, 0.04, 0.23], "900 K": [-0.4, -0.22, -0.03, 0.2]}, "conductivity_mass_in_electron_masses": {"300 K": [0.58, 0.61, 0.78, 1.0], "600 K": [0.8, 0.81, 0.88, 1.1], "900 K": [0.98, 0.98, 1.0, 1.2]}, "seebeck_mass_in_electron_masses": {"300 K": [0.71, 0.74, 1.0, 2.2], "600 K": [1.2, 1.2, 1.4, 2.0], "900 K": [1.6, 1.6, 1.6, 1.9]}, "highest_power_factor_over_relaxation_time_1e10_W_per_m_K2_s": {"300 K": 12, "600 K": 32, "900 K": 47}, "doping_at_that_power_factor_per_cm3": {"300 K": 1e+21, "600 K": 9e+20, "900 K": 9e+20}, "seebeck_coefficient_at_that_power_factor_microvolt_per_K": {"300 K": 65, "600 K": 119, "900 K": 152}, "with_a_coefficient_of_at_least_100_microvolt_per_K": {"highest_power_factor_over_relaxation_time_1e10_W_per_m_K2_s": {"300 K": 8.0}, "doping_at_that_power_factor_per_cm3": {"300 K": 3e+20}, "seebeck_coefficient_at_that_power_factor_microvolt_per_K": {"300 K": 100}}, "gap_of_these_bands_eV": 1.88}, "ground_state": {"method": "r²SCAN+rVV10", "program": "dft", "energy_above_hull_meV_per_atom": 13, "magnetic_order": "none"}, "notes_on_the_results": {"notes": ["The bands have a gap of 1.88 eV, against a gap of 2.08 eV without spin–orbit coupling.", "Within 0.3 eV of their top, the valence bands have maxima at Γ (one valley), at Γ (one valley, 0.14 eV lower) and at the zone-boundary point k = (0.5, 0.5, −0.5) (one valley, 0.27 eV lower). Here k is in the reciprocal axes of the conventional cell. Valleys with a barrier of under 15 meV between them count as one.", "The undoped values hang on the gap, and the coefficient above all on the assumption that electrons and holes have the same relaxation time. At 900 K they hold only for a perfect crystal, since a real one's defects can outnumber so few carriers. At 900 K the coefficient can be tens of μV/K off, since the sums count no state over 18 kT from the Fermi level. At 300 and 600 K the gap is too wide for the sums to give them.", "The highest power factor is sought among the dopings of 10¹⁷ to 10²¹ per cm³ that give the coefficient the carriers' own sign, and leave the Fermi level within 0.5 eV of the gap. At 300 K it is still rising at one of those limits. At 300 K its coefficient is under 100 μV/K in size, so the carriers' own conduction of heat would leave a poor thermoelectric."]}, "run_times": {"this_property": ["r²SCAN single point (7 atoms, 4×4×4 k-mesh): 17 s on 4 vCPUs (AMD EPYC).", "r²SCAN single point (7 atoms, 240 k-points): 16 s on 16 vCPUs (AMD EPYC).", "r²SCAN single point with band energies (7 atoms, 4×4×4 k-mesh, bands at 196 k-points): 27 s on 16 vCPUs (AMD EPYC).", "r²SCAN single point with band energies (7 atoms, 4×4×4 k-mesh, bands at 44 k-points): 28 s on 4 vCPUs (AMD EPYC).", "r²SCAN+SOC single point with band energies, 3 runs (7 atoms, 4×4×4 k-mesh): from 35 s (bands at 122 k-points) to 39 s (bands at 303 k-points) on 16 vCPUs (AMD EPYC), summing to 1.9 min.", "BoltzTraP2, band interpolation and Boltzmann transport (7 atoms, 16 bands, 582 irreducible k-points): 18 s on 4 vCPUs (AMD EPYC).", "BoltzTraP2, band interpolation and search for valleys (7 atoms, 16 bands, 582 irreducible k-points): 9 s on 4 vCPUs (AMD EPYC).", "Together these used 46 vCPU-minutes."]}}